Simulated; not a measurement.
{"formula": "BaHfGe2O7", "space_group": "C2", "property": "elastic stiffness", "method": {"name": "r²SCAN, from the stresses under strains of about 1% with the atoms relaxed, at 0 K", "program": "dft", "known_error": "In our tests of r²SCAN on semiconductors and insulators without moments, the bulk modulus was typically 6% from the measured one (167 crystals), and the shear modulus 4%, mostly too high (57)."}, "notes": ["The constants are the independent ones, in Voigt's notation, with x along a and y in the plane of a and b.", "The first three moduli are a polycrystal's, as Hill's means of Reuss's and Voigt's bounds, and they give the sound speeds and the Debye temperature. The hydrostatic bulk modulus is a single crystal's, in the limit of zero pressure. The minimum conductivity is Cahill's estimate of what vibrations alone would carry in the same solid fully disordered, at high temperature, and isn't the crystal's.", "An elastically stable crystal can still have unstable vibrations.", "The values leave out spin–orbit coupling.", "The remaining notes are on the crystal's structure and ground state.", "The gap in r²SCAN is typically 20 to 30% too narrow, by our tests."], "structure": {"cell": {"a": 7.376, "b": 8.92, "c": 4.867, "beta": 99.07}, "sites": [["Ba", "2a", 0, 0, 0], ["Hf", "2a", 0, 0.5867, 0], ["Ge", "4c", 0.2142, 0.2646, 0.4328], ["O", "2b", 0, 0.1857, 0.5], ["O", "4c", 0.1346, 0.7647, 0.2578], ["O", "4c", 0.1658, 0.4292, 0.2378], ["O", "4c", 0.2045, 0.6263, 0.7727]], "relaxed_in": "r²SCAN", "starting_structure": "a calculated one from the Alexandria database"}, "values": {"bulk_modulus_GPa": 112, "shear_modulus_GPa": 53.1, "young_modulus_GPa": 137, "poisson_ratio": 0.3, "elastically_stable": true, "elastic_constants_GPa": {"C11": 246, "C12": 64.5, "C13": 89.1, "C22": 135, "C23": 105, "C33": 186, "C44": 81.5, "C55": 76.3, "C66": 43.4, "C15": -1.7, "C25": 38.7, "C35": 20.0, "C46": 18.7}, "density_g_per_cm3": 6.02, "hydrostatic_bulk_modulus_GPa": 104, "bulk_modulus_bounds_GPa": [104, 120], "shear_modulus_bounds_GPa": [45.3, 60.8], "universal_anisotropy_index": 1.9, "bulk_over_shear_modulus": 2.11, "young_moduli_along_x_y_z_GPa": [196, 64.4, 97.0], "linear_compressibilities_along_x_y_z_per_TPa": [1.9, 6.66, 1.09], "longitudinal_sound_speed_km_per_s": 5.51, "transverse_sound_speed_km_per_s": 2.97, "mean_sound_speed_km_per_s": 3.31, "debye_temperature_K": 406, "minimum_lattice_thermal_conductivity_W_per_m_K": 1.1}, "ground_state": {"method": "r²SCAN", "program": "dft", "energy_above_hull_meV_per_atom": 49, "magnetic_order": "none"}, "run_times": {"this_property": ["r²SCAN relaxation in a fixed cell for the elastic constants, 9 runs (11 atoms, 120 k-points): from 11 s (3 steps) to 22 s (5 steps) on 16 vCPUs (AMD EPYC), summing to 2.6 min."]}}